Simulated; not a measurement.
{"formula": "Ba4AuO", "space_group": "I4_1/a", "property": "Bader charges", "method": {"name": "r²SCAN, with Bader's analysis of the density", "program": "our DFT code", "known_error": "In our tests on over 100 crystals, our DFT code's and VASP's mean charges of an element differed by 0.01 e in the median, and by about 0.3 e at most, in perchlorates, where our DFT code's match a calculation with all the electrons."}, "notes": ["A Bader charge is not an oxidation state: in a salt it's usually smaller, and in an alloy it also counts how the atoms share the space.", "Our own script averages the atoms' charges, and gives any maximum of the density on a bond between two like atoms of a non-metal or metalloid to those atoms.", "Electrons between the atoms, as in an electride, count as an atom's unless the density has a maximum there.", "The values leave out spin–orbit coupling."], "values": {"mean_charges_e": {"Ba": 0.84, "Au": -1.85, "O": -1.51}, "mean_basin_volumes_Å3": {"Ba": 42.1, "Au": 52.9, "O": 19.7}}, "structure": {"origin_choice": 2, "cell": {"a": 7.526, "c": 17.023}, "sites": [["Ba", "16f", 0.1539, 0.0021, 0.3026], ["Au", "4a", 0, 0.25, 0.125], ["O", "4b", 0, 0.25, 0.625]], "relaxed_in": "r²SCAN", "starting_structure": "a calculated one from the Alexandria database"}, "ground_state": {"method": "r²SCAN", "program": "our DFT code", "energy_above_hull_meV_per_atom": 99, "magnetic_order": "none"}, "notes_on_the_results": {"notes": ["The remaining notes are on the crystal's structure and ground state.", "Another structure of this formula, one from Alexandria in space group P2_1/m, lies 71 meV per atom below the crystal."]}, "run_times": {"this_property": ["Our DFT code, r²SCAN single point with Bader charges (12 atoms, 200 k-points): 17 s on 16 vCPUs (Intel Xeon)."]}}